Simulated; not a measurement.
{"formula": "Tl3NpBr2F6", "space_group": "P-3m1", "property": "effective masses", "method": {"name": "r²SCAN without spin–orbit coupling or phonons, as the bare bands' conductivity masses, averaged over each edge's carriers at 300 K", "program": "The DFT code and BoltzTraP2 26.3.1", "known_error": "We have no test on magnets or on bands as narrow as its electrons', whose masses depend strongly on the functional, and whose real carriers often hop as small polarons."}, "notes": ["A carrier's mass is the harmonic mean over directions.", "The distance to the next band is the least at one k-point, among the states within 0.1 eV of the edge.", "A density-of-states mass is that of one band with both spins which would hold as many carriers.", "The moments are held in their order, which a real crystal may have lost at 300 K. Another order, even of nearly the same energy, can halve or double a heavy mass.", "Values are capped at 50 mₑ. A heavier mass is only rough, and the interpolation's noise can make it far too light.", "In reality an actinide's 5f bands are much changed by spin–orbit coupling and by correlation, which are left out, so the figures for any edge that is made of them are only a rough guide.", "The remaining notes are on the crystal's structure and ground state.", "A partly filled 5f shell has several states in r²SCAN, and a calculation can end in one that is up to 0.1 eV per atom above the lowest, with another gap and another ranking of the magnetic orders.", "The ground state's moments on neptunium are the spins alone, without the orbital moments that spin–orbit coupling brings. The real moments on neptunium, and their order, may be quite different, or they may vanish.", "r²SCAN puts the filled 5f levels of neptunium too high and the empty ones too low, so the real gap may be much wider than r²SCAN's, as it was by 1.5 to 2 eV in our tests of three dioxides.", "The ground state's two gaps alone don't show whether spin–orbit coupling has inverted the bands.", "With spin–orbit coupling a gap in r²SCAN is usually too narrow, unless the bands are inverted, so it needn't be nearer the real one than the gap without.", "r²SCAN can choose the wrong magnetic order, or give one to a crystal that really has none."], "caution": "Some of these results are doubtful; see the notes after them.", "values": {"electron_mass_mₑ": "over 50", "electron_masses_by_direction_mₑ": {"in the ab plane": "over 50", "along c": "over 50"}, "electron_density_of_states_mass_mₑ": 21, "effective_density_of_conduction_states_at_300_K_per_cm3": 2.5e+21, "conduction_bottom_at": "Γ", "distance_to_the_next_conduction_band_of_its_spin_eV": 0.0, "distance_to_the_conduction_bottom_of_the_other_spin_eV": 0.5, "hole_mass_mₑ": 0.54, "hole_masses_by_direction_mₑ": {"in the ab plane": 0.72, "along c": 0.36}, "hole_density_of_states_mass_mₑ": 0.48, "effective_density_of_valence_states_at_300_K_per_cm3": 8.4e+18, "valence_top_at": "A", "distance_to_the_next_valence_band_of_its_spin_eV": 0.78, "distance_to_the_valence_top_of_the_other_spin_eV": 0.01}, "structure": {"cell": {"a": 8.293, "c": 4.734}, "sites": [["Tl", "3e", 0.5, 0, 0], ["Np", "1b", 0, 0, 0.5], ["Br", "2d", "1/3", "2/3", 0.4813], ["F", "6i", 0.1172, 0.8828, 0.7551]], "relaxed_in": "r²SCAN", "starting_structure": "a calculated one from the Alexandria database"}, "ground_state": {"method": "r²SCAN", "program": "dft", "energy_above_hull_meV_per_atom": 68, "magnetic_order": "ferromagnetic", "kind_of_order_is_decided_in_this_method": false}, "notes_on_the_results": {"notes": ["Electrons, whose edge lies at Γ: 310 mₑ in the ab plane and 65 along c, with a harmonic mean of 140. Their density-of-states mass, that of one band with both spins which would hold as many carriers as all their valleys do, is 21.4 mₑ. Two bands of one spin meet at the edge, to within 5 meV. The other spin's edge lies about 0.50 eV higher.", "The gap of these bands, 0.41 eV, is well under HSE06's, 1.10, so their edges may be other states than the real ones, or have other shapes.", "The remaining notes are on the crystal's structure and ground state.", "The crystal's relaxation began in space group C2/m with 12 atoms in the primitive cell, and ended within 0.03 Å of the higher symmetry of space group P-3m1.", "The magnetic order is undecided, since the lowest states are too close to rank with confidence."]}, "run_times": {"this_property": ["r²SCAN single point with band energies, 6 runs (12 atoms, 192 k-points, spin-polarised): from 47 s (bands at 116 k-points) to 3.1 min (bands at 211 k-points) on 16 vCPUs (Intel Xeon), summing to 11 min.", "BoltzTraP2, band interpolation and Boltzmann transport (12 atoms, 9 bands, 480 irreducible k-points): 19 s on 4 vCPUs (AMD EPYC).", "Together these used 2.9 vCPU-hours."]}}